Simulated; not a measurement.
{"formula": "MgNi2O4", "space_group": "I4_1/a", "property": "shifts of the vibrations at Γ with pressure", "method": {"name": "harmonic modes at Γ, from force constants by displacements in r²SCAN+U, in cells with 1% less and more volume, with the shape and atoms relaxed, in the same magnetic order", "program": "The DFT code, with our own scripts for the modes and their slopes", "known_error": "We haven't tested a magnet's slopes against measurement, but in 14 insulators without moments, half of 62 measured slopes, all under 10 cm⁻¹ per GPa, were met within 0.4."}, "notes": ["A Grüneisen parameter is −d ln ν/d ln V, and a slope is that times the frequency over the bulk modulus, both at zero pressure and 0 K.", "Polar modes are taken at their transverse frequencies.", "In our tests, two codes' Grüneisen parameters differed by up to 0.15 for lines above 170 cm⁻¹, and mostly by up to 0.4 for those from 90 to 150, and none under 90 was compared.", "The remaining notes are on the crystal's structure and ground state.", "In our tests on oxides, the gap in r²SCAN with a U missed measured ones by 0.5 eV on average, and was about as often too wide as too narrow.", "r²SCAN+U can choose the wrong magnetic order, or give one to a crystal that really has none."], "structure": {"origin_choice": 2, "cell": {"a": 5.871, "c": 8.061}, "sites": [["Mg", "4a", 0, 0.25, 0.125], ["Ni", "8d", 0, 0, 0.5], ["O", "16f", 0.0265, 0.0212, 0.7339]], "relaxed_in": "r²SCAN+U (U = 2.4 eV on Ni)", "starting_structure": "a calculated one from the Materials Project"}, "values": {"highest_mode_slope_cm-1_per_GPa": 5.2, "highest_mode_gruneisen_parameter": 1.38, "least_gruneisen_parameter_of_modes_from_50_cm-1": 0.04, "modes": [{"frequency_cm-1": 197, "symmetry": "Bu", "allowed_in": "neither Raman nor infrared", "gruneisen_parameter": 0.23, "slope_cm-1_per_GPa": 0.2, "kinetic_energy_and_motion": "Ni 82%, O 18%"}, {"frequency_cm-1": 208, "symmetry": "Eu", "allowed_in": "infrared", "gruneisen_parameter": 0.04, "slope_cm-1_per_GPa": 0.0, "kinetic_energy_and_motion": "Ni 75%, O 20%"}, {"frequency_cm-1": 230, "symmetry": "Au", "allowed_in": "infrared", "gruneisen_parameter": 0.28, "slope_cm-1_per_GPa": 0.4, "kinetic_energy_and_motion": "Ni 50%, Mg 29%, O 20%"}, {"frequency_cm-1": 251, "symmetry": "Eg", "allowed_in": "Raman", "gruneisen_parameter": 1.25, "slope_cm-1_per_GPa": 1.8, "kinetic_energy_and_motion": "O 55%, Mg 45%"}, {"frequency_cm-1": 252, "symmetry": "Eu", "allowed_in": "infrared", "gruneisen_parameter": 0.36, "slope_cm-1_per_GPa": 0.5, "kinetic_energy_and_motion": "Ni 52%, Mg 32%, O 16%"}, {"frequency_cm-1": 274, "symmetry": "Au", "allowed_in": "infrared", "gruneisen_parameter": 1.78, "slope_cm-1_per_GPa": 2.8, "kinetic_energy_and_motion": "Ni 93%"}, {"frequency_cm-1": 284, "symmetry": "Bg", "allowed_in": "Raman", "gruneisen_parameter": 0.79, "slope_cm-1_per_GPa": 1.3, "kinetic_energy_and_motion": "Mg 64%, O 36%"}, {"frequency_cm-1": 291, "symmetry": "Bu", "allowed_in": "neither Raman nor infrared", "gruneisen_parameter": 1.46, "slope_cm-1_per_GPa": 2.4, "kinetic_energy_and_motion": "Ni 86%"}, {"frequency_cm-1": 292, "symmetry": "Ag", "allowed_in": "Raman", "gruneisen_parameter": 1.54, "slope_cm-1_per_GPa": 2.5, "kinetic_energy_and_motion": "O 100%; stretches Ni–O"}, {"frequency_cm-1": 342, "symmetry": "Eg", "allowed_in": "Raman", "gruneisen_parameter": 0.83, "slope_cm-1_per_GPa": 1.6, "kinetic_energy_and_motion": "O 73%, Mg 27%"}, {"frequency_cm-1": 360, "symmetry": "Eu", "allowed_in": "infrared", "gruneisen_parameter": 1.59, "slope_cm-1_per_GPa": 3.2, "kinetic_energy_and_motion": "O 41%, Ni 37%, Mg 22%; stretches Ni–O"}, {"frequency_cm-1": 367, "symmetry": "Bg", "allowed_in": "Raman", "gruneisen_parameter": 1.43, "slope_cm-1_per_GPa": 3.0, "kinetic_energy_and_motion": "O 92%; stretches Ni–O"}, {"frequency_cm-1": 387, "symmetry": "Au", "allowed_in": "infrared", "gruneisen_parameter": 1.32, "slope_cm-1_per_GPa": 2.9, "kinetic_energy_and_motion": "Ni 47%, Mg 38%"}, {"frequency_cm-1": 391, "symmetry": "Bu", "allowed_in": "neither Raman nor infrared", "gruneisen_parameter": 1.11, "slope_cm-1_per_GPa": 2.5, "kinetic_energy_and_motion": "Ni 60%, O 40%"}, {"frequency_cm-1": 416, "symmetry": "Ag", "allowed_in": "Raman", "gruneisen_parameter": 0.9, "slope_cm-1_per_GPa": 2.1, "kinetic_energy_and_motion": "O 100%; stretches Ni–O"}, {"frequency_cm-1": 431, "symmetry": "Eu", "allowed_in": "infrared", "gruneisen_parameter": 1.5, "slope_cm-1_per_GPa": 3.6, "kinetic_energy_and_motion": "O 41%, Ni 35%, Mg 23%"}, {"frequency_cm-1": 462, "symmetry": "Au", "allowed_in": "infrared", "gruneisen_parameter": 1.24, "slope_cm-1_per_GPa": 3.2, "kinetic_energy_and_motion": "O 80%"}, {"frequency_cm-1": 469, "symmetry": "Bu", "allowed_in": "neither Raman nor infrared", "gruneisen_parameter": 0.91, "slope_cm-1_per_GPa": 2.4, "kinetic_energy_and_motion": "Ni 51%, O 49%"}, {"frequency_cm-1": 491, "symmetry": "Eg", "allowed_in": "Raman", "gruneisen_parameter": 1.38, "slope_cm-1_per_GPa": 3.8, "kinetic_energy_and_motion": "O 84%, Mg 16%"}, {"frequency_cm-1": 520, "symmetry": "Bg", "allowed_in": "Raman", "gruneisen_parameter": 1.36, "slope_cm-1_per_GPa": 4.0, "kinetic_energy_and_motion": "O 82%, Mg 18%"}, {"frequency_cm-1": 560, "symmetry": "Eu", "allowed_in": "infrared", "gruneisen_parameter": 1.28, "slope_cm-1_per_GPa": 4.0, "kinetic_energy_and_motion": "O 71%, Ni 28%; stretches Ni–O"}, {"frequency_cm-1": 569, "symmetry": "Bu", "allowed_in": "neither Raman nor infrared", "gruneisen_parameter": 1.24, "slope_cm-1_per_GPa": 4.0, "kinetic_energy_and_motion": "O 84%, Ni 16%; stretches Ni–O"}, {"frequency_cm-1": 578, "symmetry": "Au", "allowed_in": "infrared", "gruneisen_parameter": 1.2, "slope_cm-1_per_GPa": 3.9, "kinetic_energy_and_motion": "O 72%, Ni 28%; stretches Ni–O"}, {"frequency_cm-1": 579, "symmetry": "Bg", "allowed_in": "Raman", "gruneisen_parameter": 1.83, "slope_cm-1_per_GPa": 6.0, "kinetic_energy_and_motion": "O 90%"}, {"frequency_cm-1": 609, "symmetry": "Eg", "allowed_in": "Raman", "gruneisen_parameter": 1.79, "slope_cm-1_per_GPa": 6.1, "kinetic_energy_and_motion": "O 88%; stretches Mg–O and Ni–O"}, {"frequency_cm-1": 655, "symmetry": "Eu", "allowed_in": "infrared", "gruneisen_parameter": 1.56, "slope_cm-1_per_GPa": 5.8, "kinetic_energy_and_motion": "O 79%, Ni 15%; stretches Ni–O and Mg–O"}, {"frequency_cm-1": 658, "symmetry": "Bu", "allowed_in": "neither Raman nor infrared", "gruneisen_parameter": 1.38, "slope_cm-1_per_GPa": 5.1, "kinetic_energy_and_motion": "O 94%; stretches Ni–O and Mg–O"}, {"frequency_cm-1": 666, "symmetry": "Au", "allowed_in": "infrared", "gruneisen_parameter": 1.52, "slope_cm-1_per_GPa": 5.7, "kinetic_energy_and_motion": "O 78%, Ni 17%; stretches Ni–O and Mg–O"}, {"frequency_cm-1": 672, "symmetry": "Ag", "allowed_in": "Raman", "gruneisen_parameter": 1.38, "slope_cm-1_per_GPa": 5.2, "kinetic_energy_and_motion": "O 100%"}], "bulk_modulus_GPa": 177, "percent_change_of_axes_for_1_percent_of_volume": {"a": 0.37, "c": 0.25}}, "ground_state": {"method": "r²SCAN+U", "program": "dft", "energy_above_hull_meV_per_atom": 33, "magnetic_order": "ferromagnetic"}, "notes_on_the_results": {"notes": ["A separate calculation of its harmonic spectrum, by frozen waves, found no imaginary mode at its own wavevectors.", "The remaining notes are on the crystal's structure and ground state.", "Another structure of this formula, one from our own calculations in space group Imma, lies 30 meV per atom below the crystal."]}, "run_times": {"this_property": ["r²SCAN+U relaxation in a fixed cell, 5 runs (14 atoms, 7×7×7 k-mesh, spin-polarised): from 10 s (1 step) to 26 s (5 steps) on 16 vCPUs (AMD EPYC), summing to 94 s.", "r²SCAN+U finite-difference Γ-point phonons with their ground state, 3 runs (14 atoms, 192 k-points, spin-polarised): 3.1 to 3.6 min each on 16 vCPUs (AMD EPYC), summing to 10 min.", "Together these used 3.2 vCPU-hours."]}}